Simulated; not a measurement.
{"formula": "Zr2Au3Zn3", "space_group": "R3m", "property": "electric field gradients and quadrupole couplings", "method": {"name": "r²SCAN", "program": "dft", "known_error": "These runs use's own PAW data, which differ from the ground state's."}, "notes": ["The gradients are for atoms at rest. Vzz is the tensor's principal value of largest size. A coupling is the size of eQVzz/h, for the isotope's tabulated quadrupole moment Q (Stone, IAEA, INDC(NDS)-0833, 2021). A site's number counts its element's sites in the structure's order.", "Spin–orbit coupling is left out, which can move the gradients at and beside Au. In our tests it moved some heavy elements' by next to nothing, and Bi's in Bi₂Se₃ by over half."], "caution": "Some of these results are doubtful; see the notes after them.", "structure": {"cell": {"a": 4.613, "c": 22.637}, "sites": [["Zr", "3a", 0, 0, 0], ["Zr", "3a", 0, 0, 0.5006], ["Au", "3a", 0, 0, 0.122], ["Au", "3a", 0, 0, 0.6282], ["Au", "3a", 0, 0, 0.8747], ["Zn", "3a", 0, 0, 0.2518], ["Zn", "3a", 0, 0, 0.3759], ["Zn", "3a", 0, 0, 0.7498]], "relaxed_in": "r²SCAN", "starting_structure": "a calculated one from the Alexandria database"}, "values": {"sites": {"Zr1": {"Vzz_1e21_V_per_m2": -2.78, "asymmetry": 0.0, "isotope": "91Zr", "quadrupole_coupling_size_MHz": 11.8, "highest_NQR_line_MHz": 3.54}, "Zr2": {"Vzz_1e21_V_per_m2": 2.72, "asymmetry": 0.0, "isotope": "91Zr", "quadrupole_coupling_size_MHz": 11.6, "highest_NQR_line_MHz": 3.47}, "Au1": {"Vzz_1e21_V_per_m2": 6.64, "asymmetry": 0.0, "Vzz_axis": "along c (along its bonds to Zn and Zr)", "isotope": "197Au", "quadrupole_coupling_size_MHz": 87.8, "highest_NQR_line_MHz": 43.9}, "Au2": {"Vzz_1e21_V_per_m2": -3.4, "asymmetry": 0.0, "Vzz_axis": "along c (along its bonds to Zn and Zr)", "isotope": "197Au", "quadrupole_coupling_size_MHz": 45.0, "highest_NQR_line_MHz": 22.5}, "Au3": {"Vzz_1e21_V_per_m2": -0.58, "asymmetry": 0.0, "Vzz_axis": "along c (along its bonds to Zn and Zr)", "isotope": "197Au", "quadrupole_coupling_size_MHz": 7.67, "highest_NQR_line_MHz": 3.83}, "Zn1": {"Vzz_1e21_V_per_m2": 0.65, "asymmetry": 0.0, "isotope": "67Zn", "quadrupole_coupling_size_MHz": 1.91, "highest_NQR_line_MHz": 0.572}, "Zn2": {"Vzz_1e21_V_per_m2": -0.34, "asymmetry": 0.0, "isotope": "67Zn", "quadrupole_coupling_size_MHz": 0.992, "highest_NQR_line_MHz": 0.298}, "Zn3": {"Vzz_1e21_V_per_m2": -0.55, "asymmetry": 0.0, "isotope": "67Zn", "quadrupole_coupling_size_MHz": 1.61, "highest_NQR_line_MHz": 0.484}}}, "ground_state": {"method": "r²SCAN", "program": "dft", "energy_above_hull_meV_per_atom": 25, "magnetic_order": "none"}, "notes_on_the_results": {"notes": ["At Au3, a coarser mesh of k-points changes the gradient by 7%.", "By Löwdin's projections in the DFT code, Au1's d orbitals hold 9.60 electrons, and dxy + dx²−y² − (dxz + dyz)/2 − dz² is +0.01, with z along the axis of Vzz; Au2's d orbitals hold 9.59 electrons, and dxy + dx²−y² − (dxz + dyz)/2 − dz² is −0.01, with z along the axis of Vzz; Au3's d orbitals hold 9.62 electrons, and dxy + dx²−y² − (dxz + dyz)/2 − dz² is −0.01, with z along the axis of Vzz. These counts move charge from anions to cations, so they compare only between sites with like neighbours, and to about 0.03 electron. A positive imbalance makes Vzz more positive, but uneven p orbitals, which aren't counted, often outweigh it.", "The gradient at Au1, Au2 and Au3 is less sure than the known error says. Those of linear gold(I) were 11 to 38% too small, and those of square-planar gold(III) up to 1.9 mm/s off, most of all where the measured one is near zero.", "At Zr1, Zr2, Zn1, Zn2 and Zn3, a coarser mesh of k-points may change the gradient by up to a quarter, or by 0.04 × 10²¹ V/m² where it is small."]}, "run_times": {"this_property": ["r²SCAN single point with electric field gradients (8 atoms, 2,916 k-points): 82 s on 4 vCPUs (Intel Xeon).", "r²SCAN single point with electric field gradients on a coarser k-mesh as a check (8 atoms, 1,372 k-points): 63 s on 4 vCPUs (Intel Xeon).", "r²SCAN single point (8 atoms, 864 k-points): 49 s on 4 vCPUs (AMD EPYC).", "Together these used 13 vCPU-minutes."]}}